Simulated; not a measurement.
{"formula": "TlNiTeO6", "space_group": "P4_2nm", "property": "magnetic ground state among collinear orders", "method": {"name": "r²SCAN+U (U = 2.4 eV on Ni)", "program": "dft", "known_error": "On oxides and halides with a U in our tests, it told rightly whether a magnet has a net moment or is an antiferromagnet in 158 of 184, missed measured ordered moments by 0.3 μB on average, and gave an order to 10 of 11 that really have none. Its competing phases and elements may have used any of our builds. Put on one zero, their energies agreed within 0.13 meV per atom in nine of ten, but about one magnetic run in fifty ended in another state."}, "notes": ["The moments are spins alone, and a site's is that within a sphere whose radius is about 0.4 of its atom's shortest bond.", "A label such as O1 counts that element's sites, in the structure's order.", "The values with spin–orbit coupling rest on a further run, with no atom moved and the spins started along c. All the others leave it out.", "In our tests on oxides of divalent Mn or Ni, the gap in r²SCAN with a U was mostly too narrow, by up to 1.8 eV."], "caution": "Some of these results are doubtful; see the notes after them.", "values": {"magnetic_order": "antiferromagnetic", "kind_of_order_is_decided_in_this_method": true, "net_moment_μB_per_formula_unit": 0.0, "site_moments_μB": {"Ni": [1.42, -1.42], "O1": [0.12, -0.12], "O2": [0.05, -0.05], "O3": [0.09, -0.09]}, "with_spin_orbit": {"sizes_of_spin_moments_μB": {"Ni": 1.42}}, "without_it_on_the_same_k_points": {"sizes_of_spin_moments_μB": {"Ni": 1.42}}, "list_of_orders": [{"order": "the ground state's order (spins opposed in all of the Ni–Ni pairs at 4.78 Å and half at 5.79 Å)", "energy_meV_per_magnetic_atom": -1.4}, {"order": "parallel spins", "energy_meV_per_magnetic_atom": 0}, {"order": "spins opposed in 3/4 of the Ni–Ni pairs at 4.78 Å and half at 5.79 Å", "energy_meV_per_magnetic_atom": 8.0}, {"order": "spins opposed in half of the Ni–Ni pairs at 4.78 Å and half at 5.79 Å", "energy_meV_per_magnetic_atom": 8.7}]}, "structure": {"cell": {"a": 4.784, "c": 9.376}, "sites": [["Tl", "2a", 0, 0, 0], ["Ni", "2a", 0, 0, 0.3338], ["Te", "2a", 0, 0, 0.667], ["O", "4c", 0.1732, 0.1732, 0.5007], ["O", "4c", 0.1976, 0.1976, 0.812], ["O", "4c", 0.21, 0.21, 0.1768]], "relaxed_in": "r²SCAN+U (U = 2.4 eV on Ni)", "starting_structure": "a calculated one from the Alexandria database"}, "ground_state": {"method": "r²SCAN+U", "program": "dft", "energy_above_hull_meV_per_atom": 120}, "notes_on_the_results": {"notes": ["By their coarse meshes of k-points, the list's energies can be several meV off.", "Spins are opposed in all of the Ni–Ni pairs at 4.78 Å and in half at 5.78 Å. The spins form (111) layers 1.6 Å apart, two up and two down.", "This is the lowest state found from nine collinear starts. The list's distances and energies, per Ni, are from rougher runs with fewer k-points, on the structure relaxed from parallel spins. With the two compared states relaxed and with the full k-points, this state lies 1.9 meV per Ni below parallel spins. The list leaves out further states, from +7.8 up.", "The electrons with a U may settle in several states, and this is the lowest that a search found in this cell.", "The ground state's band edges weren't searched for again with spin–orbit coupling, so its gap with that may be too wide."]}}